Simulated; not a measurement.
{"formula": "Rb2HfAs2S6", "space_group": "P-3", "property": "spin–orbit splittings at the band edges", "method": {"name": "r²SCAN with spin–orbit coupling", "program": "dft", "known_error": "In our tests on 11 semiconductors with no atom heavier than tellurium, r²SCAN's split-off energies were typically 5% under the measured ones (in Carrier and Wei, arXiv:cond-mat/0403409), while its gaps are usually too narrow, and its spin splittings have had only one test against measurement (Sakano et al., arXiv:1205.3005)."}, "notes": ["The bands, and so the gap, were made self-consistent with spin–orbit coupling, with no atom moved.", "The crystal has an inversion, which with time reversal keeps every level twofold, so no band's spins are split.", "Coordinates of k are in the reciprocal axes of the conventional cell.", "The remaining notes are on the crystal's structure and ground state.", "The gap in r²SCAN+rVV10 is typically 20 to 30% too narrow, by our tests."], "values": {"r²SCAN_gap_without_the_coupling_eV": 2.1, "r²SCAN_gap_with_the_coupling_eV": 2.1, "valence_top_at": "Γ", "conduction_bottom_at": "near k = (0.17, 0, 0)", "valence_spin_splitting_meV": 0, "valence_spin_splitting_coefficient_α_eV_Å": 0, "conduction_spin_splitting_meV": 0, "conduction_spin_splitting_coefficient_α_eV_Å": 0}, "structure": {"cell": {"a": 6.752, "c": 7.404}, "sites": [["Rb", "2d", "1/3", "2/3", 0.4094], ["Hf", "1a", 0, 0, 0], ["As", "2d", "1/3", "2/3", 0.9371], ["S", "6g", 0.1089, 0.3358, 0.7866]], "relaxed_in": "r²SCAN+rVV10", "starting_structure": "a guess, made by putting other elements into another crystal's structure, and relaxing or resizing it with learned potentials"}, "ground_state": {"method": "r²SCAN+rVV10", "program": "dft", "energy_above_hull_meV_per_atom": 0, "magnetic_order": "none"}, "notes_on_the_results": {"notes": ["Without the coupling, neither edge is a threefold level that lies clear of the other bands, so no split-off energy is given."]}, "run_times": {"this_property": ["r²SCAN single point, 2 runs (11 atoms): 9 s (36 k-points) and 18 s (150 k-points) on 4 vCPUs (Intel Xeon).", "r²SCAN single point with band energies, 3 runs (11 atoms, 36 k-points): from 11 s (bands at 15 k-points) to 21 s (bands at 49 k-points) on 4 vCPUs (Intel Xeon), summing to 48 s.", "r²SCAN+SOC single point with band energies (11 atoms, 36 k-points, with a search for the band edges over many further k-points): 8 s on 16 vCPUs (AMD EPYC).", "Together these used 7.1 vCPU-minutes."]}}